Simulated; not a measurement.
{"formula": "Y2MoO6", "space_group": "C2/c", "property": "Seebeck coefficient against doping and temperature", "of": {"carriers": "electrons"}, "method": {"name": "Boltzmann equation at a constant relaxation time, on HSE06's bands with spin–orbit coupling, as our own script fitted them to its levels and r²SCAN's", "program": "The DFT code and BoltzTraP2 26.3.1", "known_error": "In our only tests with gaps over 1 eV in r²SCAN, on three oxides and TiCoSb, whose gaps reach 2.2 eV, it fell short of all 14 measured coefficients, typically by a third. Our checks add no k-points between the lines that a note describes, so a value can occasionally be off by several times what they show, above all where many bands cross near an edge, as in a supercell."}, "notes": ["Each mass is that of one parabolic band with as many electrons and the same conductivity or Seebeck coefficient.", "The values without an axis are for grains of all orientations side by side. In so low a symmetry the axes are the conductivity's principal ones, which are found anew at each doping and temperature.", "While one sign of carrier conducts, the coefficient depends on how the relaxation time changes with energy, and not on its length. The second set of values has scattering in proportion to the density of states, which in doped crystals missed measurements by more, nearly always falling short, and sometimes had the wrong sign.", "Doping only moves the Fermi level in the static crystal's bands, which is crude at 10²¹ per cm³. Phonon drag and polarons are left out, and whether the crystal can be so doped or so heated isn't calculated.", "The remaining notes are on the crystal's structure and ground state.", "The gap in r²SCAN is typically 20 to 30% too narrow, by our tests."], "caution": "Some of these results are doubtful; see the notes after them.", "structure": {"cell": {"a": 16.382, "b": 11.033, "c": 5.353, "beta": 108.42}, "sites": [["Y", "4e", 0, 0.1076, 0.25], ["Y", "4e", 0, 0.6359, 0.25], ["Y", "8f", 0.1679, 0.1162, 0.8788], ["Mo", "8f", 0.1544, 0.3594, 0.4398], ["O", "8f", 0.0722, 0.2356, 0.5835], ["O", "8f", 0.08, 0.4683, 0.4872], ["O", "8f", 0.0917, 0.0187, 0.0784], ["O", "8f", 0.1061, 0.2799, 0.1339], ["O", "8f", 0.2279, 0.2963, 0.7411], ["O", "8f", 0.2354, 0.448, 0.3642]], "relaxed_in": "r²SCAN", "starting_structure": "a measured one from the Crystallography Open Database"}, "values": {"net_doping_per_cm3": [1e+18, 1e+19, 1e+20, 1e+21], "seebeck_coefficient_microvolt_per_K": {"300 K": [-771, -573, -374, -176], "600 K": [-813, -614, -416, -215], "900 K": [-832, -634, -435, -234]}, "seebeck_coefficient_with_scattering_by_density_of_states_microvolt_per_K": {"300 K": [-769, -571, -374, -191], "600 K": [-835, -637, -438, -240], "900 K": [-850, -652, -453, -252]}, "seebeck_coefficient_by_axis_microvolt_per_K": {"best conducting": {"300 K": [-787, -589, -390, -192], "600 K": [-823, -625, -426, -224], "900 K": [-836, -638, -439, -237]}, "second": {"300 K": [-736, -538, -339, -136], "600 K": [-781, -582, -384, -183], "900 K": [-815, -617, -419, -221]}, "third": {"300 K": [-729, -531, -331, -124], "600 K": [null, null, null, null], "900 K": [null, null, null, null]}}, "conductivity_over_relaxation_time_1e18_per_ohm_m_s": {"300 K": [0.002, 0.02, 0.2, 1.8], "600 K": [0.0015, 0.015, 0.15, 1.4], "900 K": [0.0013, 0.013, 0.12, 1.2]}, "conductivity_over_relaxation_time_by_axis_1e18_per_ohm_m_s": {"best conducting": {"300 K": [0.0042, 0.042, 0.42, 4.0], "600 K": [0.0035, 0.035, 0.35, 3.4], "900 K": [0.003, 0.03, 0.3, 2.9]}, "second": {"300 K": [0.001, 0.01, 0.1, 0.83], "600 K": [0.00059, 0.0059, 0.058, 0.51], "900 K": [0.00043, 0.0043, 0.043, 0.39]}, "third": {"300 K": [0.00076, 0.0076, 0.074, 0.59], "600 K": [null, null, null, null], "900 K": [null, null, null, null]}}, "fermi_level_above_the_conduction_band_bottom_eV": {"300 K": [-0.18, -0.12, -0.06, 0.0], "600 K": [-0.41, -0.29, -0.17, -0.04], "900 K": [-0.64, -0.46, -0.28, -0.09]}, "conductivity_mass_in_electron_masses": {"300 K": [14, 14, 14, 16], "600 K": [19, 19, 19, 20], "900 K": [23, 23, 23, 24]}, "seebeck_mass_in_electron_masses": {"300 K": [8.6, 8.6, 8.5, 7.7], "600 K": [5.9, 5.9, 5.9, 5.5], "900 K": [4.6, 4.6, 4.6, 4.3]}, "highest_power_factor_over_relaxation_time_1e10_W_per_m_K2_s": {"300 K": 5.6, "600 K": 6.6, "900 K": 6.5}, "doping_at_that_power_factor_per_cm3": {"300 K": 8e+20, "600 K": 1e+21, "900 K": 1e+21}, "seebeck_coefficient_at_that_power_factor_microvolt_per_K": {"300 K": -192, "600 K": -215, "900 K": -234}, "gap_of_these_bands_eV": 3.42}, "ground_state": {"method": "r²SCAN", "program": "dft", "energy_above_hull_meV_per_atom": 0, "magnetic_order": "none"}, "notes_on_the_results": {"notes": ["The electrons are so heavy that they may hop rather than move in bands, which the calculation assumes.", "The bands are r²SCAN's, corrected by a fit to HSE06's own levels at 34 k-points. Near the edges the fit misses a point that is left out of it by about 3 meV, on average.", "The bands have a gap of 3.42 eV, against a gap of 2.39 eV in r²SCAN with spin–orbit coupling.", "Within 0.3 eV of their bottom, the conduction bands have minima at the zone-boundary point k = (1, 0, 0) (one valley), at the zone-boundary point k = (0.5, 0.5, −0.5) (one valley, 0.01 eV higher), at the zone-boundary point k = (0, 0, 0.5) (one valley, 0.07 eV higher), at a point near k = (0.25, 0.62, −0.15) (2 valleys, 0.09 eV higher) and further off at other points. Here k is in the reciprocal axes of the conventional cell. Valleys with a barrier of under 15 meV between them count as one. Where two bands cross, the interpolation can make the crossing look like a valley.", "The sums count the calculated bands' states within 1.2 eV of the band edges, with BoltzTraP2's limit on the Fermi function's argument (fd._FD_XMAX) set to 60. For the second set, our script finds the mean squared velocity at each energy in bins of 0.005 meV, on up to eight randomly shifted k-meshes.", "BoltzTraP2 interpolated the bands from 1,096 k-points that symmetry leaves distinct, and misses further points near the edges by about 3 meV. The crystal's lattice planes lie up to 9.0 Å apart, so each k-point near a band edge was put on a line of 16 across the zone, at right angles to those planes. As a check, the sums were repeated with lines of half as many, with other random shifts. That changes the given tables of Seebeck coefficients and conductivities by 5% or less, with a coefficient's size taken as at least 86 μV/K and at most 500. Any that it changes by over 5%, or doesn't give, is null, as is an axis's coefficient wherever its conductivity is. So is any mass or power factor that rests on one, or itself changes by over 10%, or whose best doping isn't settled.", "The highest power factor is sought among the dopings of 10¹⁷ to 10²¹ per cm³ that give the coefficient the carriers' own sign, and leave the Fermi level within 0.5 eV of the gap. At 600 and 900 K it is still rising at one of those limits."]}, "run_times": {"this_property": ["r²SCAN+SOC single point with band energies, 24 runs (36 atoms, 24 k-points): from 24 s (bands at 4 k-points) to 7.8 min (bands at 54 k-points) on 16 vCPUs, summing to 70 min.", "Gaussian-process model of a hybrid's correction to the bands, 3 runs: 1 to 2 s each on 4 vCPUs (Intel Xeon), summing to 4 s.", "HSE06+SOC single point with band energies, 5 runs (36 atoms, 9 k-points, bands at 6 k-points, light settings): 2.0 to 2.4 min each on 32 vCPUs (AMD EPYC), summing to 11 min.", "BoltzTraP2, band interpolation and Boltzmann transport, 2 runs (36 atoms, 21 bands): 22 s (536 irreducible k-points) and 29 s (1,096 irreducible k-points) on 4 vCPUs (AMD EPYC).", "BoltzTraP2, band interpolation and search for valleys (36 atoms, 21 bands, 86 irreducible k-points): 3 s on 4 vCPUs (AMD EPYC).", "Together these used 25 vCPU-hours."]}}